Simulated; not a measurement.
{"material": "Pt(111) on BeO(10−10) (wurtzite structure)", "family": "metal films on oxides and halides", "design": {"metal": "Pt(111)", "substrate": "BeO(10-10)"}, "interface": "Pt(111) on BeO(10−10) (wurtzite structure)", "metal_structure": "fcc", "model": "A clean film on a clean face, at 0 K. It is strained to a common cell with at least six of its atoms to a layer, and never to a smaller one or a multiple of that, even where the two lattices match, so it usually meets the face at many different sites. The work of adhesion is the work to part them, or twice the metal's surface energy if that is less. The contact angle follows from it by the Young–Dupré equation.", "method": "r²SCAN+rVV10 with PAW at 450 eV, in the DFT code. The learned potential PET-MAD searched for the face's reconstruction and the film's placing, and DFT relaxed the lowest that it found, with the ceramic's lower half held and the film's outer layers rigid. There is no dipole correction. Each material's crystal and surface energy, and an insulator's band edges, were calculated once beforehand, and aren't among this design's timed runs.", "check_against_measurements": {"summary": "The work of adhesion was compared with published wetting, mostly read at second hand (Harding 1970, Ogino 1973, Li 1992, Gladkikh 2015, and others). Nearly all is of liquid drops, whose works were divided by 0.78, the median ratio of the liquids' measured tensions to the calculated surface energies. On 46 pairs, changes were 0.73 J/m² off, against 0.84 for predicting none, but changes of substrate alone were no better than predicting none, and Fe, Co and Ni on silica came out about 1 J/m² too low. So the least change is supported only for a change of metal. A single contact angle, fitted to all pairs, does better, at 0.60. Pairs that reacted in the laboratory were left out, though some are allowed here, such as Ti on MgO. The angle was not scored, and the height and the barrier are unchecked. Three pairs that were found later, on Y₂O₃ and BaTiO₃, were missed by 0.4 to 0.6 J/m², and leave those figures nearly as they are. Only 16 of the listed crystals were compared, so the rest are unchecked, as are films of Sb, Bi and compounds.", "properties": {"work of adhesion": {"bar": "missed, with an error in a change of 0.73 J/m² where at most 0.45 was allowed, and 73% of signs right where 80% were needed", "least_change_taken_as_resolved": "0.8 J/m²"}}, "failed": {"a work of adhesion's change between two substrates": "an error in a change of 0.68 J/m², against a bar of 0.45 and 0.60 for predicting no change"}}, "work_of_adhesion_J_per_m2": 0.87, "work_to_part_J_per_m2": 0.87, "work_to_part_before_sides_relax_J_per_m2": 1.26, "work_to_part_by_PET_MAD_J_per_m2": 0.44, "given_back_as_sides_relax_J_per_m2": {"film": 0.08, "ceramic": 0.32}, "contact_angle_degrees": 126, "metal_surface_energy_J_per_m2": 2.1, "ceramic_surface_energy_mean_of_both_faces_J_per_m2": 1.71, "first_layer_above_highest_ceramic_atom_angstrom": 2.32, "first_layer_to_nearest_ceramic_atom": {"Pt–Be": {"least_angstrom": 2.44, "mean_angstrom": 2.81, "film_atoms": 12, "film_atoms_near_the_least": 7, "near_means_within_angstrom": 0.35}, "Pt–O": {"least_angstrom": 2.3, "mean_angstrom": 2.77, "film_atoms": 12, "film_atoms_near_the_least": 4, "near_means_within_angstrom": 0.35}}, "in_the_top_angstrom_of_a_cell_of_the_bare_face": "2 O and 2 Be", "area_angstrom2": 82.0, "film_principal_strains": [0.0669, -0.0397], "angle_as_laid_between_film_shortest_in_plane_bond_and_face_shortest_repeat_degrees": 30.6, "k_mesh": [5, 2, 1], "electron_barrier_with_HSE06_edges_eV": 6.11, "ceramic_HSE06_gap_on_its_mesh_eV": 9.63, "barrier_range_over_the_middle_atoms_eV": 0.62, "barrier_definition": "The bulk's HSE06 conduction edge, lined up on the electrostatic potential at the slab's middle atoms, less the slab's r²SCAN+rVV10 Fermi level. The range is the span of those atoms' line-ups. That span is between single sites of a thin, relaxed slab, and isn't the mean's error. In 173 test designs the innermost atoms alone moved the mean by at most about 0.25 eV.", "bulk_HSE06_and_r2SCAN_edges_seconds_on_16_CPUs": 11, "structure_relaxed_by_PET_MAD": {"cell_angstrom": [[2.687, 4.362, 0.0], [-13.433, 8.725, 0.0], [0.0, 0.0, 27.829]], "elements": ["Be", "Be", "Be", "Be", "Be", "Be", "Be", "O", "O", "O", "O", "O", "O", "O", "Be", "Be", "Be", "Be", "Be", "Be", "Be", "O", "O", "O", "O", "O", "O", "O", "Be", "Be", "Be", "Be", "Be", "Be", "Be", "O", "O", "O", "O", "O", "O", "O", "Be", "Be", "Be", "Be", "Be", "Be", "Be", "O", "O", "O", "O", "O", "O", "O", "Be", "Be", "Be", "Be", "Be", "Be", "Be", "O", "O", "O", "O", "O", "O", "O", "Be", "Be", "Be", "Be", "Be", "Be", "Be", "O", "O", "O", "O", "O", "O", "O", "Be", "Be", "Be", "Be", "Be", "Be", "Be", "O", "O", "O", "O", "O", "O", "O", "Be", "Be", "Be", "Be", "Be", "Be", "Be", "O", "O", "O", "O", "O", "O", "O", "Pt", "Pt", "Pt", "Pt", "Pt", "Pt", "Pt", "Pt", "Pt", "Pt", "Pt", "Pt", "Pt", "Pt", "Pt", "Pt", "Pt", "Pt", "Pt", "Pt", "Pt", "Pt", "Pt", "Pt", "Pt", "Pt", "Pt", "Pt", "Pt", "Pt", "Pt", "Pt", "Pt", "Pt", "Pt", "Pt", "Pt", "Pt", "Pt", "Pt", "Pt", "Pt", "Pt", "Pt", "Pt", "Pt", "Pt", "Pt"], "positions_angstrom": [[-8.06, 7.883, 5.75], [-5.374, 7.883, 5.75], [-2.687, 3.52, 5.75], [-5.374, 3.52, 5.75], [-0.0, 3.52, 5.75], [-10.747, 7.883, 5.75], [-10.747, 12.245, 5.75], [-8.061, 10.778, 5.5], [-8.061, 6.415, 5.5], [-2.688, 6.415, 5.5], [-5.374, 6.415, 5.5], [-2.688, 2.053, 5.5], [-10.748, 10.778, 5.5], [-0.001, 2.053, 5.5], [-9.404, 10.22, 6.079], [-6.717, 10.22, 6.079], [-4.031, 5.857, 6.079], [-6.717, 5.857, 6.079], [-1.344, 5.857, 6.079], [-12.091, 10.22, 6.079], [-1.344, 1.495, 6.079], [-12.091, 8.573, 6.15], [-9.404, 8.573, 6.15], [-4.031, 8.573, 6.15], [-6.718, 8.573, 6.15], [-4.031, 4.211, 6.15], [1.342, 4.211, 6.15], [-1.344, 4.211, 6.15], [-9.404, 8.771, 7.84], [-6.717, 8.771, 7.84], [-4.03, 4.408, 7.84], [-6.717, 4.408, 7.84], [-1.344, 4.408, 7.84], [-12.09, 8.771, 7.84], [1.343, 4.408, 7.84], [-9.404, 10.378, 7.819], [-6.717, 10.378, 7.819], [-4.03, 6.016, 7.819], [-6.717, 6.016, 7.819], [-1.344, 6.016, 7.819], [-12.09, 10.378, 7.819], [-1.344, 1.653, 7.819], [-8.06, 10.911, 8.544], [-8.06, 6.549, 8.544], [-2.687, 6.549, 8.544], [-5.373, 6.549, 8.544], [-2.687, 2.186, 8.544], [-10.747, 10.911, 8.544], [-0.0, 2.186, 8.544], [-10.747, 8.196, 8.544], [-8.06, 8.196, 8.544], [-5.373, 3.834, 8.544], [-5.373, 8.196, 8.544], [-2.687, 3.834, 8.544], [-10.747, 12.559, 8.544], [-0.0, 3.834, 8.544], [-8.056, 8.738, 10.129], [-5.367, 8.744, 10.126], [-2.684, 4.377, 10.129], [-5.369, 4.379, 10.127], [-0.004, 4.374, 10.129], [-10.75, 8.734, 10.128], [-0.006, 0.008, 10.131], [-8.056, 10.371, 10.133], [-8.05, 6.015, 10.139], [-2.685, 6.014, 10.138], [-5.368, 6.013, 10.129], [-0.003, 6.013, 10.13], [-10.751, 10.371, 10.137], [-0.007, 1.648, 10.14], [-9.402, 10.928, 10.837], [-9.403, 6.578, 10.828], [-4.034, 6.574, 10.833], [-6.702, 6.578, 10.838], [-1.336, 6.572, 10.834], [1.34, 2.212, 10.833], [-1.352, 2.206, 10.841], [-12.095, 8.184, 10.837], [-9.397, 8.195, 10.842], [-4.021, 8.202, 10.862], [-6.7, 8.202, 10.859], [-4.027, 3.838, 10.863], [1.326, 3.834, 10.857], [-1.347, 3.837, 10.871], [-9.405, 8.054, 12.527], [-6.702, 8.058, 12.533], [-4.02, 3.678, 12.53], [-4.014, 8.042, 12.526], [-1.353, 3.672, 12.545], [-12.096, 8.045, 12.522], [1.34, 3.676, 12.546], [-9.4, 10.764, 12.533], [-9.398, 6.41, 12.516], [-4.039, 6.409, 12.514], [-6.682, 6.415, 12.525], [-1.331, 6.406, 12.516], [-12.099, 10.774, 12.524], [-1.37, 2.041, 12.527], [-8.052, 10.132, 13.086], [-8.044, 5.825, 13.041], [-2.686, 5.81, 13.032], [-5.361, 5.774, 13.152], [-0.009, 5.772, 13.147], [-10.753, 10.119, 13.044], [-0.01, 1.4, 13.02], [-10.754, 8.604, 13.127], [-8.045, 8.595, 13.163], [-5.359, 4.203, 13.212], [-5.335, 8.654, 13.183], [-2.691, 4.284, 13.179], [-10.759, 12.981, 13.125], [-0.021, 4.208, 13.238], [-2.305, 10.662, 15.556], [-2.593, 7.807, 15.453], [-4.675, 11.899, 15.539], [-5.062, 8.982, 15.424], [-6.684, 13.735, 15.691], [-7.039, 10.761, 15.616], [-8.886, 15.196, 15.631], [-9.19, 12.284, 15.656], [-11.04, 16.761, 15.501], [-11.312, 13.92, 15.643], [-13.556, 17.84, 15.451], [-13.701, 15.134, 15.575], [-4.073, 7.941, 17.804], [-1.57, 9.375, 17.814], [-6.305, 9.332, 17.817], [-3.864, 10.772, 17.803], [-8.504, 10.88, 17.884], [-6.05, 12.289, 17.884], [-10.734, 12.377, 17.872], [-8.28, 13.809, 17.889], [-12.977, 13.861, 17.867], [-10.51, 15.342, 17.838], [-15.3, 15.235, 17.765], [-12.753, 16.72, 17.816], [-3.141, 9.462, 20.063], [-3.365, 6.554, 20.063], [-5.38, 10.917, 20.063], [-5.604, 8.008, 20.063], [-7.619, 12.371, 20.063], [-7.843, 9.462, 20.063], [-9.858, 13.825, 20.063], [-10.082, 10.917, 20.063], [-12.097, 15.279, 20.063], [-12.321, 12.371, 20.063], [-14.336, 16.733, 20.063], [-14.56, 13.825, 20.063], [-2.246, 10.917, 22.329], [-2.47, 8.008, 22.329], [-4.485, 12.371, 22.329], [-4.709, 9.462, 22.329], [-6.724, 13.825, 22.329], [-6.948, 10.917, 22.329], [-8.962, 15.279, 22.329], [-9.186, 12.371, 22.329], [-11.201, 16.733, 22.329], [-11.425, 13.825, 22.329], [-13.44, 18.187, 22.329], [-13.664, 15.279, 22.329]]}, "structure_relaxed_by_DFT": {"cell_angstrom": [[2.687, 4.362, 0.0], [-13.433, 8.725, 0.0], [0.0, 0.0, 27.829]], "elements": ["Be", "Be", "Be", "Be", "Be", "Be", "Be", "O", "O", "O", "O", "O", "O", "O", "Be", "Be", "Be", "Be", "Be", "Be", "Be", "O", "O", "O", "O", "O", "O", "O", "Be", "Be", "Be", "Be", "Be", "Be", "Be", "O", "O", "O", "O", "O", "O", "O", "Be", "Be", "Be", "Be", "Be", "Be", "Be", "O", "O", "O", "O", "O", "O", "O", "Be", "Be", "Be", "Be", "Be", "Be", "Be", "O", "O", "O", "O", "O", "O", "O", "Be", "Be", "Be", "Be", "Be", "Be", "Be", "O", "O", "O", "O", "O", "O", "O", "Be", "Be", "Be", "Be", "Be", "Be", "Be", "O", "O", "O", "O", "O", "O", "O", "Be", "Be", "Be", "Be", "Be", "Be", "Be", "O", "O", "O", "O", "O", "O", "O", "Pt", "Pt", "Pt", "Pt", "Pt", "Pt", "Pt", "Pt", "Pt", "Pt", "Pt", "Pt", "Pt", "Pt", "Pt", "Pt", "Pt", "Pt", "Pt", "Pt", "Pt", "Pt", "Pt", "Pt", "Pt", "Pt", "Pt", "Pt", "Pt", "Pt", "Pt", "Pt", "Pt", "Pt", "Pt", "Pt", "Pt", "Pt", "Pt", "Pt", "Pt", "Pt", "Pt", "Pt", "Pt", "Pt", "Pt", "Pt"], "positions_angstrom": [[-8.06, 7.883, 5.75], [-5.374, 7.883, 5.75], [-2.687, 3.52, 5.75], [-5.374, 3.52, 5.75], [-0.0, 3.52, 5.75], [-10.747, 7.883, 5.75], [-10.747, 12.245, 5.75], [-8.061, 10.778, 5.5], [-8.061, 6.415, 5.5], [-2.688, 6.415, 5.5], [-5.374, 6.415, 5.5], [-2.688, 2.053, 5.5], [-10.748, 10.778, 5.5], [-0.001, 2.053, 5.5], [-9.404, 10.22, 6.079], [-6.717, 10.22, 6.079], [-4.031, 5.857, 6.079], [-6.717, 5.857, 6.079], [-1.344, 5.857, 6.079], [-12.091, 10.22, 6.079], [-1.344, 1.495, 6.079], [-12.091, 8.573, 6.15], [-9.404, 8.573, 6.15], [-4.031, 8.573, 6.15], [-6.718, 8.573, 6.15], [-4.031, 4.211, 6.15], [1.342, 4.211, 6.15], [-1.344, 4.211, 6.15], [-9.404, 8.771, 7.84], [-6.717, 8.771, 7.84], [-4.03, 4.408, 7.84], [-6.717, 4.408, 7.84], [-1.344, 4.408, 7.84], [-12.09, 8.771, 7.84], [1.343, 4.408, 7.84], [-9.404, 10.378, 7.819], [-6.717, 10.378, 7.819], [-4.03, 6.016, 7.819], [-6.717, 6.016, 7.819], [-1.344, 6.016, 7.819], [-12.09, 10.378, 7.819], [-1.344, 1.653, 7.819], [-8.06, 10.911, 8.544], [-8.06, 6.549, 8.544], [-2.687, 6.549, 8.544], [-5.373, 6.549, 8.544], [-2.687, 2.186, 8.544], [-10.747, 10.911, 8.544], [-0.0, 2.186, 8.544], [-10.747, 8.196, 8.544], [-8.06, 8.196, 8.544], [-5.373, 3.834, 8.544], [-5.373, 8.196, 8.544], [-2.687, 3.834, 8.544], [-10.747, 12.559, 8.544], [-0.0, 3.834, 8.544], [-8.055, 8.738, 10.136], [-5.365, 8.745, 10.131], [-2.682, 4.379, 10.136], [-5.366, 4.381, 10.132], [-0.003, 4.376, 10.135], [-10.75, 8.734, 10.136], [-0.005, 0.008, 10.139], [-8.056, 10.373, 10.133], [-8.049, 6.018, 10.137], [-2.681, 6.019, 10.136], [-5.365, 6.018, 10.126], [-0.0, 6.017, 10.128], [-10.75, 10.373, 10.135], [-0.006, 1.65, 10.139], [-9.404, 10.922, 10.852], [-9.402, 6.575, 10.838], [-4.03, 6.573, 10.84], [-6.699, 6.573, 10.849], [-1.331, 6.572, 10.845], [1.341, 2.206, 10.845], [-1.35, 2.202, 10.855], [-12.094, 8.183, 10.835], [-9.398, 8.198, 10.838], [-4.019, 8.208, 10.852], [-6.699, 8.203, 10.851], [-4.025, 3.845, 10.857], [1.327, 3.836, 10.849], [-1.345, 3.841, 10.866], [-9.406, 8.065, 12.534], [-6.694, 8.07, 12.534], [-4.016, 3.696, 12.539], [-4.008, 8.062, 12.527], [-1.348, 3.688, 12.552], [-12.095, 8.053, 12.53], [1.339, 3.688, 12.546], [-9.398, 10.766, 12.534], [-9.396, 6.416, 12.507], [-4.03, 6.421, 12.5], [-6.676, 6.422, 12.523], [-1.323, 6.418, 12.511], [-12.096, 10.78, 12.516], [-1.364, 2.051, 12.526], [-8.047, 10.143, 13.102], [-8.04, 5.842, 13.058], [-2.679, 5.827, 13.031], [-5.348, 5.8, 13.188], [-0.002, 5.799, 13.194], [-10.754, 10.143, 13.101], [-0.006, 1.417, 13.045], [-10.756, 8.615, 13.12], [-8.04, 8.603, 13.139], [-5.354, 4.225, 13.192], [-5.333, 8.668, 13.156], [-2.684, 4.303, 13.163], [-10.759, 12.99, 13.101], [-0.015, 4.226, 13.218], [-2.27, 10.664, 15.542], [-2.567, 7.842, 15.449], [-4.653, 11.865, 15.491], [-5.071, 8.968, 15.426], [-6.62, 13.761, 15.662], [-7.018, 10.787, 15.597], [-8.809, 15.244, 15.592], [-9.148, 12.341, 15.621], [-10.952, 16.83, 15.494], [-11.237, 14.046, 15.61], [-13.496, 17.867, 15.47], [-13.67, 15.172, 15.56], [-4.106, 7.902, 17.777], [-1.607, 9.328, 17.792], [-6.343, 9.307, 17.779], [-3.897, 10.723, 17.757], [-8.517, 10.886, 17.848], [-6.062, 12.281, 17.838], [-10.73, 12.4, 17.819], [-8.278, 13.811, 17.842], [-12.974, 13.849, 17.831], [-10.486, 15.358, 17.808], [-15.314, 15.198, 17.724], [-12.751, 16.715, 17.796], [-3.174, 9.44, 20.007], [-3.398, 6.531, 20.007], [-5.413, 10.894, 20.007], [-5.637, 7.986, 20.007], [-7.652, 12.348, 20.007], [-7.876, 9.44, 20.007], [-9.891, 13.802, 20.007], [-10.115, 10.894, 20.007], [-12.13, 15.256, 20.007], [-12.354, 12.348, 20.007], [-14.369, 16.71, 20.007], [-14.593, 13.802, 20.007], [-2.279, 10.894, 22.273], [-2.503, 7.986, 22.273], [-4.518, 12.348, 22.273], [-4.742, 9.44, 22.273], [-6.757, 13.802, 22.273], [-6.98, 10.894, 22.273], [-8.996, 15.256, 22.273], [-9.219, 12.348, 22.273], [-11.234, 16.71, 22.273], [-11.458, 13.802, 22.273], [-13.473, 18.164, 22.273], [-13.697, 15.256, 22.273]]}, "run_times": ["search of a film's placings with PET-MAD (160 atoms): 96 s on 16 vCPUs (AMD EPYC).", "r²SCAN+rVV10 relaxation of a slab, 5 runs (48 to 160 atoms): 65 to 276 s each on 16 vCPUs (AMD EPYC, Intel Xeon).", "r²SCAN+rVV10 levels of a slab (160 atoms): 92 s on 16 vCPUs (AMD EPYC)."]}